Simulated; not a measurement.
{"formula": "Y2SiO5", "space_group": "P2_1/c", "property": "band gap", "method": {"name": "HSE06, without phonons or spin–orbit coupling, but for the values that name the coupling", "program": "dft"}, "notes": ["HSE06's band edges were sought on its k-mesh, at points where the ground state's bands lie at or near their edges, and where its own levels pointed to a narrower gap. So a place that symmetry doesn't fix is usually taken from those bands, and is only rough.", "Coordinates of k are in the reciprocal axes of the conventional cell."], "caution": "The crystal's structure or ground state is in some doubt; see the notes after the results.", "values": {"band_gap_eV": 6.52, "gap_type": "indirect", "valence_top_at": "near k = (0, 0.47, 0)", "conduction_bottom_at": "Γ", "least_direct_gap_eV": 6.7, "least_direct_gap_at": "Γ", "band_gap_with_spin_orbit_eV": 6.52}, "measured": ["Measured on Y2SiO5 (C2/c): optical gap 6.69 eV (8 K)."], "structure": {"cell": {"a": 9.051, "b": 6.872, "c": 6.689, "beta": 106.13}, "sites": [["Y", "4e", 0.0268, 0.1253, 0.2325], ["Y", "4e", 0.3763, 0.1394, 0.0621], ["Si", "4e", 0.2995, 0.5884, 0.0277], ["O", "4e", 0.1153, 0.6352, 0.9922], ["O", "4e", 0.1139, 0.119, 0.94], ["O", "4e", 0.292, 0.0713, 0.3404], ["O", "4e", 0.3747, 0.0487, 0.728], ["O", "4e", 0.3961, 0.7188, 0.5216]], "relaxed_in": "r²SCAN", "starting_structure": "a calculated one from the Open Quantum Materials Database"}, "ground_state": {"method": "r²SCAN", "program": "dft", "energy_above_hull_meV_per_atom": 12, "band_gap_eV": 5.41, "magnetic_order": "none"}, "notes_on_the_results": {"notes": ["Spin–orbit coupling doesn't change the gap in r²SCAN on this structure, and so is taken not to change HSE06's.", "The remaining notes are on the crystal's structure and ground state.", "The crystal lies 12 meV per atom above another structure of this formula, a measured one (COD 1542007) in space group C2/c."], "on_the_method": {"known_error": "In our tests on 19 crystals other than halides to which it gave over 6 eV, HSE06 missed the measured gap, mostly an edge of absorption, by 0.65 eV on average, and was usually too narrow."}}, "run_times": {"this_property": ["HSE06 single point with band energies (32 atoms, 18 k-points, bands at 8 k-points): 30 s on 16 vCPUs (AMD EPYC).", "r²SCAN+SOC single point with band energies (32 atoms, 24 k-points, with a search for the band edges over many further k-points): 22 s on 16 vCPUs (AMD EPYC).", "Together these used 14 vCPU-minutes.", "Of these, the runs added for a study of the band edges with spin–orbit coupling (methods run: r²SCAN+SOC) used 5.9 vCPU-minutes.", "A calculation may also rest on runs that weren't added for it."]}}